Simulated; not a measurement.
{"formula": "YPSe3S", "space_group": "P-1", "property": "dielectric response", "method": {"name": "r²SCAN perturbation theory for the field, and r²SCAN+rVV10 finite displacements for the vibrations, at 0 K", "program": "dft", "known_error": "In our tests against measurements, in r²SCAN, electronic permittivities of main-group and closed-shell compounds were typically 4% too high (65 crystals), and static ones under 20 were 4% off (85, mostly measured at room temperature)."}, "notes": ["The indices and the reflectance, at normal incidence, hold well below the gap and above the vibrations, and the polarisability is by Clausius and Mossotti's relation. A single permittivity is a mean over directions, and the single index and the reflectance follow from the mean electronic permittivity. The principal indices are listed lowest first, and the birefringence is their spread.", "Tensors have x along a and y in the plane of a and b, and a Born tensor is that of the atom at its site's listed position, with a row for each direction of the field. An element's sites are numbered in the structure's order.", "The listed frequencies are harmonic, at Γ and transverse, with each degenerate set given once. Stability away from Γ wasn't calculated.", "The remaining notes are on the crystal's structure and ground state.", "The gap in r²SCAN+rVV10 is typically 20 to 30% too narrow, by our tests."], "caution": "The crystal's structure or ground state is in some doubt; see the notes after the results.", "structure": {"cell": {"a": 6.612, "b": 6.849, "c": 7.009, "alpha": 83.98, "beta": 87.41, "gamma": 83.88}, "sites": [["Y", "2i", 0.2085, 0.2059, 0.0681], ["P", "2i", 0.3083, 0.7673, 0.7967], ["Se", "2i", 0.0928, 0.0353, 0.7312], ["Se", "2i", 0.1133, 0.532, 0.7531], ["Se", "2i", 0.3833, 0.7647, 0.104], ["S", "2i", 0.438, 0.2462, 0.3716]], "relaxed_in": "r²SCAN+rVV10", "starting_structure": "a calculated one from the Open Quantum Materials Database"}, "values": {"static_permittivity": 8.69, "electronic_permittivity": 5.75, "ionic_permittivity": 2.94, "refractive_index": 2.4, "principal_refractive_indices": [2.165, 2.477, 2.534], "birefringence": 0.369, "reflectance_below_the_gap": 0.169, "electronic_polarisability_Å3_per_formula_unit": 22.9, "static_permittivity_tensor": [[10.6, 0, -0.2], [0, 10.1, 0.28], [-0.2, 0.28, 5.35]], "electronic_permittivity_tensor": [[6.4, 0.04, -0.16], [0.04, 6.13, 0.12], [-0.16, 0.12, 4.71]], "born_charges_e": [{"site": "Y", "mean": 3.22, "tensor": [[4.34, 0.2, -0.09], [-0.07, 3.29, -0.05], [0.13, 0.24, 2.04]]}, {"site": "P", "mean": 2.29, "tensor": [[3.21, 0.05, -0.15], [0.28, 2.29, 0.33], [-0.37, 0.16, 1.37]]}, {"site": "Se1", "mean": -1.3, "tensor": [[-1.43, -0.08, 0.01], [0.18, -1.72, -0.1], [-0.06, -0.04, -0.76]]}, {"site": "Se2", "mean": -1.38, "tensor": [[-1.65, -0.22, 0.15], [-0.45, -1.9, 0.33], [0.1, 0.08, -0.59]]}, {"site": "Se3", "mean": -1.37, "tensor": [[-1.94, 0.11, 0], [0.05, -1.29, -0.28], [-0.02, -0.25, -0.87]]}, {"site": "S", "mean": -1.46, "tensor": [[-2.52, -0.06, 0.09], [0.01, -0.67, -0.24], [0.22, -0.18, -1.18]]}], "infrared_active_frequencies_cm-1": [69, 85, 120, 125, 130, 147, 162, 164, 184, 196, 264, 280, 414, 441, 577], "permittivity_that_each_adds": [0.41, 0.08, 0.05, 0.06, 0.26, 0.45, 0.48, 0.28, 0.05, 0.28, 0.16, 0.01, 0.16, 0.1, 0.13], "other_optical_frequencies_cm-1": [71, 75, 80, 93, 95, 112, 117, 135, 148, 165, 171, 177, 197, 257, 278, 420, 439, 581], "highest_polar_longitudinal_frequency_cm-1": 596}, "ground_state": {"method": "r²SCAN+rVV10", "program": "dft", "energy_above_hull_meV_per_atom": 11, "magnetic_order": "none"}, "notes_on_the_results": {"notes": ["Light that passes straight through the layers has indices of 2.474 and 2.531, which differ by 0.057.", "For a field straight across the layers the static permittivity is 5.35. Of the 2.94 that the ions add to the mean permittivity, 0.48 comes from the vibration at 162 cm⁻¹ (kinetic energy 41% Y, 35% Se and 18% S), 0.45 from that at 147 cm⁻¹ (51% Y and 41% Se) and 0.41 from that at 69 cm⁻¹ (67% Se, 18% S and 14% Y). The polar vibrations' mean frequency, weighted by what each adds and taken over inverse squares, is 128 cm⁻¹.", "The lowest optical vibration's kinetic energy is 67% Se, 18% S and 14% Y, and the highest one's 59% P and 40% S.", "The structure's symmetry forbids piezoelectricity.", "The remaining notes are on the crystal's structure and ground state.", "Another structure of this formula, one from OQMD in space group P-1 too but with its atoms arranged differently, lies 10 meV per atom below the crystal."]}, "run_times": {"this_property": ["r²SCAN+rVV10 finite-difference Γ-point phonons with their ground state (12 atoms, 48 k-points): 2.7 min on 16 vCPUs (Intel Xeon).", "r²SCAN DFPT permittivity and Born charges with their ground state (12 atoms, 48 k-points, further k-points of its own for the field's response): 55 s on 16 vCPUs (Intel Xeon).", "Together these used 58 vCPU-minutes."]}}